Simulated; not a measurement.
{"formula": "TmCo3B2", "space_group": "P6/mmm", "property": "Bader charges", "method": {"name": "r²SCAN, with Bader's analysis of the density", "program": "our DFT code", "known_error": "In our tests on ten compounds of lanthanides with 4f in the core, our DFT code's charge on the lanthanide was 0.03 to 0.08 e higher than VASP's, and no other element's differed by more."}, "notes": ["A Bader charge is not an oxidation state: in a salt it's usually smaller, and in an alloy it also counts how the atoms share the space.", "Our own script averages the atoms' charges, and gives any maximum of the density on a bond between two like atoms of a non-metal or metalloid to those atoms.", "Electrons between the atoms, as in an electride, count as an atom's unless the density has a maximum there.", "The remaining notes are on the crystal's structure and ground state.", "Tm is calculated as trivalent, with its 4f electrons held in the core, so their moment and levels are left out. Its PAW file is pslibrary's, regenerated with an added f projector that was set by agreement with VASP.", "r²SCAN puts the magnetic metals Cr, Fe and Co too low in energy beside many of their compounds, so one that has been made can seem unstable, most of all where that element is among its competing phases.", "r²SCAN can give a metal moments that are too large, or that the real one lacks, and can choose the wrong order."], "structure": {"cell": {"a": 4.984, "c": 2.927}, "sites": [["Tm", "1a", 0, 0, 0], ["Co", "3g", 0.5, 0, 0.5], ["B", "2c", "1/3", "2/3", 0]], "relaxed_in": "r²SCAN", "starting_structure": "a measured one from the Crystallography Open Database"}, "values": {"mean_charges_e": {"Tm": 1.56, "Co": -0.21, "B": -0.47}, "mean_basin_volumes_Å3": {"Tm": 13.1, "Co": 11.1, "B": 8.3}}, "ground_state": {"method": "r²SCAN", "program": "our DFT code", "energy_above_hull_meV_per_atom": 8, "magnetic_order_without_4f_moments": "ferrimagnetic", "kind_of_order_is_decided_in_this_method": false}, "run_times": {"this_property": ["Our DFT code, r²SCAN single point with Bader charges (6 atoms, 1,700 k-points, spin-polarised): 34 s on 16 vCPUs (AMD EPYC)."]}}